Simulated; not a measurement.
{"formula": "La3Ni2Cu9", "space_group": "Immm", "property": "orbital make-up of the electronic states", "method": {"name": "r²SCAN, with Löwdin's projections of the states", "program": "our DFT code", "known_error": "In our tests on 61 crystals, our DFT code and VASP agreed within 0.05 eV on a centre and 1 point on a share nine times in ten, but another choice of orbitals often changes a share by 10 to 60% of itself, and typically moves a centre by 0.1 eV, or by 0.3 for an early metal's d and 0.7 for a metal's p."}, "notes": ["Our DFT code projects the states on free atoms' orbitals, made orthogonal by Löwdin's method, and our own script averages over energy, so counts and shares are approximate.", "A shell's centre is the mean energy of the middle 80% of its filled states, over all its element's atoms, and its marks are the means around their 10% and 90% points. Its count includes its share of the bonds, so a formally empty shell has one too.", "Energies are from the Fermi level, and states are counted down to −12 eV, or −17 for La 5d. A shell may have gaps between its marks, so its centre is a mean and needn't be a level. Weight in a distant band can pull a mark far out, and the centre too.", "Densities of states are of both spins, and are converged to about 5%, except beside narrow peaks and in dips. Those at the Fermi level are averaged over about 0.1 eV, so beside a steep edge they take in its tail.", "The rest of the states lies in shells that aren't named, such as most elements' outer s, or in no orbital, as between the atoms. Most metals' empty p shells aren't projected on, so their neighbours' counts and shares take in part of that weight.", "The d shell of La is wide enough to take in part of the neighbours' states, so its weight in the filled states and at the Fermi level can be too high.", "The f shell of La is empty in the free atom, so its count is mixed in from other states, and its weight in the filled states and at the Fermi level depends much on the projection."], "structure": {"cell": {"a": 4.159, "b": 9.108, "c": 12.188}, "sites": [["La", "2a", 0, 0, 0], ["La", "4i", 0, 0, 0.3079], ["Ni", "4h", 0, 0.1927, 0.5], ["Cu", "2d", 0.5, 0, 0.5], ["Cu", "8l", 0, 0.2782, 0.1118], ["Cu", "8l", 0, 0.345, 0.3271]], "relaxed_in": "r²SCAN", "starting_structure": "a calculated one from the Alexandria database"}, "values": {"filled_shells": {"La 5d": {"electrons_per_atom": 2.6, "centre_eV": -2.64, "lower_mark_eV": -5.1, "upper_mark_eV": -0.4}, "La 4f": {"electrons_per_atom": 0.2, "centre_eV": -2.1, "lower_mark_eV": -4.0, "upper_mark_eV": -0.3}, "Ni 3d": {"electrons_per_atom": 8.9, "centre_eV": -1.51, "lower_mark_eV": -3.3, "upper_mark_eV": -0.8}, "Cu 3d": {"electrons_per_atom": 9.7, "centre_eV": -3.12, "lower_mark_eV": -4.1, "upper_mark_eV": -2.1}}, "states_at_the_fermi_level_per_eV_per_atom": 0.4, "mean_states_per_eV_per_atom_in_ranges_from_the_fermi_level": {"−1.5 to 0 eV": 0.96, "−0.3 to 0 eV": 0.42, "0 to 0.3 eV": 0.46, "0 to 1.5 eV": 0.56}, "shares_at_the_fermi_level_percent": {"La 5d": 35, "Ni 3d": 16, "Cu 3d": 13, "La 4f": 4, "the rest": 33}, "states_at_the_fermi_level_per_eV_per_atom_of_its_element": {"La 5d": 0.64, "La 4f": 0.075, "Ni 3d": 0.43, "Cu 3d": 0.077}}, "ground_state": {"method": "r²SCAN", "program": "our DFT code", "energy_above_hull_meV_per_atom": 48, "magnetic_order": "none"}, "notes_on_the_results": {"notes": ["Within 1.5 eV of the Fermi level the density of states, per eV and atom and averaged over about 0.1 eV, is highest (2.05) at −1.25 eV. It stays above half of that from −1.73 to −0.98 eV, which reaches beyond those 1.5 eV. Within 1.5 eV of the Fermi level it is lowest (0.40) at the Fermi level."]}, "run_times": {"this_property": ["Our DFT code, r²SCAN single point with density of states (14 atoms, 9×9×9 k-mesh, 17×17×17 k-mesh for the density of states): 2.8 min on 16 vCPUs (AMD EPYC)."]}}